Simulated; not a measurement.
{"series": "exchange with a surface group, as the site's atoms change (reaction: SiH₄(g) + H* → SiH₃* + H₂(g); crystal: Ge; face: (001)-2×1; cover of the other sites: H)", "what_changes": "the site's atoms", "about": "These values are gathered from the members' own records, and the series may have further members that aren't given here. A pair of members is compared in the methods that have both. The methods disagree on it if two put it in opposite orders, each by more than any stated margin, and it's otherwise too close to tell if one is within that margin. Signs are counted likewise. A percentage is null where the mean size is within the margin. Agreement between methods doesn't show that they're right.", "quantities": [{"quantity": "the barrier from the lowest earlier minimum on the surface to the saddle, in eV"}, {"quantity": "the largest rise on the whole way from the reactants to the products, any desorption included, in eV"}, {"quantity": "the saddle's energy from the gas, in eV"}, {"quantity": "the adsorption energy, in eV", "methods_and_checks": ["Plane-wave PAW DFT on slabs in the DFT code, with no zero-point terms. A learned potential proposed the structures, r²SCAN+rVV10 converged them, and any other method is a single point on those. This sort of step hasn't been checked against measurements. Where 17 of our saddles' energies from the gas were set against experiments, mostly for small molecules on silicon and metals, r²SCAN+rVV10 was off by 0.38 eV on average (70% of their mean size), and too low in 16. On the same structures the error was 0.30 eV (55%) in rev-vdW-DF2, 0.28 eV (51%) in RPBE. RPBE has no dispersion term, so can put a state that dispersion binds, as it does a large adsorbed molecule, far too high. The methods' agreement is therefore also counted without it. A value “on a cluster” is a hybrid's on the slab, corrected to the named method on a cluster that is cut from it, and so isn't independent of that hybrid's."], "members": [{"member": "at a surface Ge atom", "r²SCAN+rVV10": -0.21, "CCSD(T) on a cluster": -0.27, "HSE06-D3(BJ)": -0.31, "rev-vdW-DF2": -0.19, "RPBE": 0.17, "ωB97M-V": -0.28}, {"member": "at a surface Sn atom next to Ge", "note": "Its own record lists a doubt.", "r²SCAN+rVV10": -0.2, "CCSD(T) on a cluster": -0.26, "HSE06-D3(BJ)": -0.3, "rev-vdW-DF2": -0.19, "RPBE": 0.15, "ωB97M-V": -0.26}], "agreement": {"margin": 0.03, "all methods but CCSD(T) on a cluster and RPBE": {"on_each_member's_sign": {"agree": 2, "disagree": 0}, "on_each_pair's_order": {"agree": 0, "disagree": 0, "too_close_to_tell": 1}}, "all methods": {"on_each_member's_sign": {"agree": 0, "disagree": 2}, "on_each_pair's_order": {"agree": 0, "disagree": 0, "too_close_to_tell": 1}}, "HSE06-D3(BJ) against r²SCAN+rVV10": {"on_each_member's_sign": {"agree": 2, "disagree": 0}, "on_each_pair's_order": {"agree": 0, "disagree": 0, "too_close_to_tell": 1}, "mean_difference": -0.1, "mean_absolute_difference_as_percent_of_the_mean_size": 48.8, "mean_absolute_difference_in_changes_between_members_as_percent_of_their_mean_size": null}, "rev-vdW-DF2 against r²SCAN+rVV10": {"on_each_member's_sign": {"agree": 2, "disagree": 0}, "on_each_pair's_order": {"agree": 0, "disagree": 0, "too_close_to_tell": 1}, "mean_difference": 0.015, "mean_absolute_difference_as_percent_of_the_mean_size": 7.3, "mean_absolute_difference_in_changes_between_members_as_percent_of_their_mean_size": null}, "ωB97M-V against r²SCAN+rVV10": {"on_each_member's_sign": {"agree": 2, "disagree": 0}, "on_each_pair's_order": {"agree": 0, "disagree": 0, "too_close_to_tell": 1}, "mean_difference": -0.065, "mean_absolute_difference_as_percent_of_the_mean_size": 31.7, "mean_absolute_difference_in_changes_between_members_as_percent_of_their_mean_size": null}, "CCSD(T) on a cluster against r²SCAN+rVV10": {"on_each_member's_sign": {"agree": 2, "disagree": 0}, "on_each_pair's_order": {"agree": 0, "disagree": 0, "too_close_to_tell": 1}, "mean_difference": -0.06, "mean_absolute_difference_as_percent_of_the_mean_size": 29.3, "mean_absolute_difference_in_changes_between_members_as_percent_of_their_mean_size": null}, "RPBE against r²SCAN+rVV10": {"on_each_member's_sign": {"agree": 0, "disagree": 2}, "on_each_pair's_order": {"agree": 0, "disagree": 0, "too_close_to_tell": 1}, "mean_difference": 0.365, "mean_absolute_difference_as_percent_of_the_mean_size": 178.0, "mean_absolute_difference_in_changes_between_members_as_percent_of_their_mean_size": null}}}, {"quantity": "the reaction energy, in eV", "methods_and_checks": ["Plane-wave PAW DFT on slabs in the DFT code, with no zero-point terms. A learned potential proposed the structures, r²SCAN+rVV10 converged them, and any other method is a single point on those. This sort of step hasn't been checked against measurements. Where 17 of our saddles' energies from the gas were set against experiments, mostly for small molecules on silicon and metals, r²SCAN+rVV10 was off by 0.38 eV on average (70% of their mean size), and too low in 16. On the same structures the error was 0.30 eV (55%) in rev-vdW-DF2, 0.28 eV (51%) in RPBE. RPBE has no dispersion term, so can put a state that dispersion binds, as it does a large adsorbed molecule, far too high. The methods' agreement is therefore also counted without it. A value “on a cluster” is a hybrid's on the slab, corrected to the named method on a cluster that is cut from it, and so isn't independent of that hybrid's."], "members": [{"member": "at a surface Ge atom", "r²SCAN+rVV10": -0.3, "CCSD(T) on a cluster": -0.28, "HSE06-D3(BJ)": -0.39, "rev-vdW-DF2": -0.33, "RPBE": -0.12, "ωB97M-V": -0.24}, {"member": "at a surface Sn atom next to Ge", "note": "Its own record lists a doubt.", "r²SCAN+rVV10": -0.34, "CCSD(T) on a cluster": -0.31, "HSE06-D3(BJ)": -0.42, "rev-vdW-DF2": -0.38, "RPBE": -0.22, "ωB97M-V": -0.27}], "agreement": {"margin": 0.03, "all methods but CCSD(T) on a cluster and RPBE": {"on_each_member's_sign": {"agree": 2, "disagree": 0}, "on_each_pair's_order": {"agree": 0, "disagree": 0, "too_close_to_tell": 1}}, "all methods": {"on_each_member's_sign": {"agree": 2, "disagree": 0}, "on_each_pair's_order": {"agree": 0, "disagree": 0, "too_close_to_tell": 1}}, "HSE06-D3(BJ) against r²SCAN+rVV10": {"on_each_member's_sign": {"agree": 2, "disagree": 0}, "on_each_pair's_order": {"agree": 0, "disagree": 0, "too_close_to_tell": 1}, "mean_difference": -0.085, "mean_absolute_difference_as_percent_of_the_mean_size": 26.6, "mean_absolute_difference_in_changes_between_members_as_percent_of_their_mean_size": 25.0}, "rev-vdW-DF2 against r²SCAN+rVV10": {"on_each_member's_sign": {"agree": 2, "disagree": 0}, "on_each_pair's_order": {"agree": 1, "disagree": 0}, "mean_difference": -0.035, "mean_absolute_difference_as_percent_of_the_mean_size": 10.9, "mean_absolute_difference_in_changes_between_members_as_percent_of_their_mean_size": 25.0}, "ωB97M-V against r²SCAN+rVV10": {"on_each_member's_sign": {"agree": 2, "disagree": 0}, "on_each_pair's_order": {"agree": 0, "disagree": 0, "too_close_to_tell": 1}, "mean_difference": 0.065, "mean_absolute_difference_as_percent_of_the_mean_size": 20.3, "mean_absolute_difference_in_changes_between_members_as_percent_of_their_mean_size": 25.0}, "CCSD(T) on a cluster against r²SCAN+rVV10": {"on_each_member's_sign": {"agree": 2, "disagree": 0}, "on_each_pair's_order": {"agree": 0, "disagree": 0, "too_close_to_tell": 1}, "mean_difference": 0.025, "mean_absolute_difference_as_percent_of_the_mean_size": 7.8, "mean_absolute_difference_in_changes_between_members_as_percent_of_their_mean_size": 25.0}, "RPBE against r²SCAN+rVV10": {"on_each_member's_sign": {"agree": 2, "disagree": 0}, "on_each_pair's_order": {"agree": 1, "disagree": 0}, "mean_difference": 0.15, "mean_absolute_difference_as_percent_of_the_mean_size": 46.9, "mean_absolute_difference_in_changes_between_members_as_percent_of_their_mean_size": 150.0}}}]}